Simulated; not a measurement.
{"formula": "Cs3FeO3", "space_group": "P2_1/c", "property": "altermagnetism and spin splitting", "method": {"name": "r²SCAN+U (U = 2.5 eV on Fe)", "program": "dft", "known_error": "Its classing of a given order agreed with a second analysis for all 137 antiferromagnets in our tests, so it is as sure as the calculated order and structure."}, "notes": ["The remaining notes are on the crystal's structure and ground state.", "In our tests on oxides, the gap in r²SCAN with a U missed measured ones by 0.5 eV on average, and was about as often too wide as too narrow.", "r²SCAN+U can choose the wrong magnetic order, or give one to a crystal that really has none."], "structure": {"cell": {"a": 7.324, "b": 12.147, "c": 7.795, "beta": 105.61}, "sites": [["Cs", "4e", 0.0276, 0.2459, 0.3909], ["Cs", "4e", 0.334, 0.0082, 0.6312], ["Cs", "4e", 0.4475, 0.7072, 0.5013], ["Fe", "4e", 0.1584, 0.0103, 0.1433], ["O", "4e", 0.1142, 0.5318, 0.3924], ["O", "4e", 0.2613, 0.6073, 0.7924], ["O", "4e", 0.2982, 0.1382, 0.2168]], "relaxed_in": "r²SCAN+U (U = 2.5 eV on Fe)", "starting_structure": "a calculated one from the Materials Project"}, "values": {"is_altermagnet": false, "largest_spin_moment_within_a_sphere_μB": 3.67, "best_other_order_less_best_altermagnet_meV_per_magnetic_atom": -35}, "ground_state": {"method": "r²SCAN+U", "program": "dft", "energy_above_hull_meV_per_atom": 0, "magnetic_order": "antiferromagnetic"}, "notes_on_the_results": {"notes": ["In the calculated order, spins are opposed in all of the Fe–Fe pairs at 2.77 Å. The real crystal's pattern can be another.", "It isn't an altermagnet, since an inversion takes one spin's atoms to the other's, which makes the two spins' bands the same at every k-point. Of the orders that were searched, the best altermagnet lies 35 meV per Fe higher. That compares the best order of each sort on the structure and k-points of the search's rougher runs, and so leaves out what each gains by relaxing."]}}